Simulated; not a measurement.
{"formula": "Sb2Se3", "space_group": "Pnma", "property": "the electronic and static permittivities, Born charges and optical vibrations at Γ", "method": {"name": "the dielectric response, starting from the crystal as relaxed in PBE0", "program": "our DFT code", "as_run": ["Our DFT code calculated the response to a field and the vibrations at Γ by perturbation theory in PBE0, for the relaxed crystal. The force constants come from a coarser k-mesh than usual, and are corrected by the change that r²SCAN shows between the two."], "in_general": "Perturbation theory gives the electronic permittivity and, except in most magnets, the Born charges. Where it can't take the ground state's functional, another stands in. Harmonic vibrations give the ions' part. Against measurements, r²SCAN's electronic permittivity was typically 5% off (HSE06's 2%), at worst 31% high or 66% low, and the top frequency 3%. Across 120 crystals, r²SCAN's static permittivity was typically 4% off below 20, and 21% above. Our DFT code gives the electrons' response and force constants. A repeat uses VASP. Our own scripts take slopes where runs give only forces or Berry phases, impose symmetry and sum rules, find the modes, and apply Gonze and Lee's formulas."}, "notes": ["Our DFT code calculated the response to a field and the vibrations at Γ by perturbation theory in PBE0, for the relaxed crystal. The force constants come from a coarser k-mesh than usual, and are corrected by the change that r²SCAN shows between the two."], "caution": "Some of these results are doubtful; see the notes after them.", "values": {"electronic_permittivity": null, "static_permittivity": null, "refractive_index": null, "birefringence": null, "lowest_optical_vibration_at_Γ_in_cm⁻¹": null, "highest_vibration_at_Γ_without_the_longitudinal_shift_in_cm⁻¹": null, "highest_vibration_at_Γ_with_the_longitudinal_shift_in_cm⁻¹": null}, "structure": {"cell": {"a": 12.574, "b": 3.971, "c": 11.827}, "sites": [["Sb", "4c", 0.0412, 0.25, 0.1717], ["Sb", "4c", 0.363, 0.25, 0.9643], ["Se", "4c", 0.0486, 0.25, 0.6252], ["Se", "4c", 0.2028, 0.25, 0.3121], ["Se", "4c", 0.371, 0.25, 0.5551]], "relaxed_in": "PBE0", "starting_structure": "a measured one from the Crystallography Open Database"}, "notes_on_the_results": {"notes": ["This tool's values are printed only as calculated, and are too unsure to count as results. The response to a field didn't converge with the k-points of our usual mesh, and a run on a finer one gave no result.", "Electronic permittivity ε∞, with the ions held: 6.71 along a, 13.42 along b and 11.38 along c, with a mean of 10.50. Well below the gap and above the vibrations, the mean gives a refractive index of 3.241, and the birefringence is 1.074.", "Born charges in e, as means over directions: Sb1 +3.85 (principal values +1.13, +4.83 and +5.59), Sb2 +4.38 (principal values +1.97, +3.98 and +7.20), Se1 −2.88 (principal values −3.88, −3.61 and −1.13), Se2 −2.61 (principal values −3.92, −3.11 and −0.80), Se3 −2.75 (principal values −4.23, −3.04 and −0.97).", "Static permittivity, with the ions free and the cell held: 9.15 along a, 129 along b and 46.7 along c, with a mean of 61.5. Of the 51.0 that the ions add to the mean, 24.8 comes from the vibration at 37 cm⁻¹ (kinetic energy 83% Sb and 17% Se), 12.5 from that at 79 cm⁻¹ (66% Se and 34% Sb) and 4.69 from that at 71 cm⁻¹ (55% Sb and 45% Se). The lowest vibration that adds 0.1 or more is at 23 cm⁻¹ (55% Se and 45% Sb), and adds 0.17. The polar vibrations' mean frequency, weighted by what each adds and taken over inverse squares, is 42 cm⁻¹.", "Optical vibrations at Γ, without the longitudinal shift, run from 13 to 246 cm⁻¹, and number 57. The lowest one's kinetic energy is 61% Sb and 39% Se, and the highest one's 58% Se and 42% Sb. With the field that a long polar wave brings, the highest frequency in any direction is 248 cm⁻¹.", "The lowest frequency is too near zero to tell whether the crystal would distort, since for such a vibration a real one under 20 cm⁻¹ can't be told from an imaginary one."], "on_the_method": {"caveats": ["This tool's values are printed only as calculated, and are too unsure to count as results.", "The lowest frequency is too near zero to tell whether the crystal would distort, since for such a vibration a real one under 20 cm⁻¹ can't be told from an imaginary one."]}}, "run_times": {"this_calculation": ["Our DFT code, PBE0 DFPT Γ-point phonons with their ground state (20 atoms, 6 k-points): 18 min on 32 vCPUs (AMD EPYC).", "Our DFT code, r²SCAN DFPT Γ-point phonons with their ground state, 2 runs (20 atoms): 2.7 min (6 k-points) and 30 min (40 k-points) on 16 vCPUs.", "Our DFT code, PBE0 single point (20 atoms, 20 k-points): 15 min on 16 vCPUs (Intel Xeon).", "Our DFT code, PBE0 DFPT permittivity and Born charges with their ground state (20 atoms, 20 k-points): 29 min on 32 vCPUs (AMD EPYC).", "Our DFT code, r²SCAN DFPT permittivity and Born charges with their ground state, 2 runs (20 atoms): 5.7 min (20 k-points) and 11 min (40 k-points, 576-point k-mesh for the field's response in a reduced basis) on 16 vCPUs.", "Our DFT code, PBE0 DFPT permittivity and Born charges with their ground state, unfinished (20 atoms, 81 k-points): 10 h on 32 vCPUs (Intel Xeon).", "Together these used 362 vCPU-hours."]}}